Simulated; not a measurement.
{"step": "CH3C(C)CH3* → CH3C(C)CH2* + H*", "face": "Ni(111)", "about": "Part of a network of reactions for the thermal atomic layer deposition of Ni on itself. The slab was cut from the crystal at rev-vdW-DF2's lattice (a = 3.497 Å), and is 6.1 Å thick, with its lowest 50% of atoms held. It's a magnet in rev-vdW-DF2, with up to 0.7 μB on an atom, and the learned potentials that proposed its structures take no spin. In rev-vdW-DF2's tests of this slab with Cl, CO and an adatom, a finer k-mesh than the energies' moved an energy of adsorption by up to 0.01 eV (0.8%), a wider cell (where the site was the same) by 0.007 eV (0.4%), and more held layers by 0.01 eV (0.6%), where the percentages are of those energies' mean size. r²SCAN+rVV10 makes the clean slab a stronger magnet than rev-vdW-DF2 does (0.81 μB an atom against 0.65), and can stand apart on it: counted from CH₄ and H₂, it puts a C atom 0.48 eV higher, against at most 0.13 on the pure metals without spin.", "method": "Plane-wave PAW DFT in our DFT code. rev-vdW-DF2 made the structures and vibrations, from starts that learned potentials proposed, and r²SCAN+rVV10, optB88-vdW and RPBE are single points on those structures. optB88-vdW is close kin to rev-vdW-DF2, so their agreement shows little, and RPBE has no dispersion, so it binds large fragments too weakly. A star marks what is adsorbed. Each fragment is alone in its cell on a clean face, where a film that grows is crowded and rough. Energies are electronic, with no zero-point energy unless they say so. The slab is Ni64, with its lowest 32 atoms held, in a cell of 0.85 nm² by 22.5 Å, with a dipole correction. Its k-mesh is 2×2 shifted for structures and 3×3 shifted for energies, which are extrapolated from a Gaussian smearing of 0.2 eV. Each energy had a search for lower electronic states. rev-vdW-DF2's also tested for a magnet, and the other methods have spin only where it found one. Wavenumbers are with the slab held still, so by the reduced mass the stretch of a bond to one of its atoms is too low, by up to about half where that atom is much the lighter. Reactants and products are each at their lowest found, and apart, from runs that aren't among those timed here. Atoms count as bonded within 1.22 times the sum of their covalent radii plus 0.1 Å, and hollows of different stacking aren't told apart.", "search": "The learned potential PET-MAD began 18 scans and 40 guesses with the bonds half made, and refined the lowest, which it also tried at 24 other places. Another learned potential climbed from 32 copies of the lowest tops. DFT tried 3 of the lowest paths, and a lower one may exist. Moves between sites and conformers are taken to be faster than the step. One calculator jumped between all these structures, which is the likely cause of any warning on its trajectory's energy.", "known_errors": ["Against 15 barriers of small molecules on Ru, Rh, Ir and NiAl, derived from measurements (three are those of functionals that match molecular beams, one of them RPBE), the mean absolute error was 0.41 eV (46% of the mean size) in rev-vdW-DF2, 0.50 (55%) in r²SCAN+rVV10, 0.35 (39%) in optB88-vdW and 0.16 (18%) in RPBE. On average rev-vdW-DF2 put the 7 from the gas 0.56 eV (77%) too low, the 5 splittings on the surface 0.29 eV (31%) too low and the 3 recombinations 0.28 eV (22%) too high. In rev-vdW-DF2, 29 differences between them of over 0.2 eV (0.87 on average) were 58% off, and 86% had the right sign. So rev-vdW-DF2 missed our pass mark (0.2 eV and 25%, with differences under 50% off and 85% right in sign). RPBE met it. Trends between faces are barely tested. No measured case had a halogen, a precursor or a large ligand, or was on Mo or a silicide.", "A random 162 steps were searched again on PET-MAD alone, about three times as hard and from another seed. In rev-vdW-DF2 its top was over 0.1 eV lower (about 14% of a typical barrier) in 24, and that much higher in 11. Only 10 of the lower ones were converged saddles that lead to the products, and those were at most 0.5 eV lower.", "As a test of the program alone, VASP made r²SCAN+rVV10 single points on the same structures for 1099 steps of smaller fragments without spin. Its barriers differed from our DFT code's by a mean 0.004 eV (0.6% of their mean size), and by at most 0.03."], "outcome": "The top is a saddle that was converged on DFT's forces, with a negative curvature along its mode. DFT relaxations from its two sides gave the structures before and after it. Those could stop at 0.05 eV/Å, so either may be a shelf and no true minimum.", "top_above_the_reactants_eV": {"rev-vdW-DF2": 0.8, "r²SCAN+rVV10": 0.86, "optB88-vdW": 0.91, "RPBE": 1.05, "range": "0.25 eV, 28% of their mean size (0.11 eV without RPBE)"}, "reaction_energy_eV": {"rev-vdW-DF2": 0.1, "r²SCAN+rVV10": 0.03, "optB88-vdW": 0.25, "RPBE": 0.45, "range": "0.42 eV, 202% of their mean size (0.22 eV without RPBE)", "signs": "too near zero to tell"}, "rates": {"about": "By transition-state theory, at kT/h over the highest in free energy of the top and the two sides, with no tunnelling, diffusion or count of equivalent paths. Where two fragments meet, a constant is per site, and is to be multiplied by both coverages. The adsorbate's atoms vibrate harmonically on a rigid slab, with imaginary modes and those under 50 cm⁻¹ raised to that, which understates the entropy of what is loosely bound.", "°C": [200, 300, 400], "forward": {"rev-vdW-DF2_zero_point_change_to_the_top_eV": -0.17, "rev-vdW-DF2_prefactor_over_the_top_at_300_°C_per_s": "1.7e+12", "log10_rate_constant_per_s": {"rev-vdW-DF2": [5.5, 6.7, 7.6], "r²SCAN+rVV10": [4.8, 6.1, 7.1], "optB88-vdW": [4.3, 5.7, 6.7], "RPBE": [2.8, 4.5, 5.7], "range": [2.7, 2.2, 1.9], "range_without_RPBE": [1.2, 1.0, 0.9]}}, "backward": {"rev-vdW-DF2_zero_point_change_to_the_top_eV": -0.02, "rev-vdW-DF2_prefactor_over_the_top_at_300_°C_per_s": "1.3e+13", "log10_rate_constant_per_s": {"rev-vdW-DF2": [5.8, 7.2, 8.1], "r²SCAN+rVV10": [4.3, 5.9, 7.0], "optB88-vdW": [6.2, 7.5, 8.4], "RPBE": [6.9, 8.0, 8.8], "range": [2.6, 2.1, 1.8], "range_without_RPBE": [1.9, 1.6, 1.4]}}}, "in_rev-vdW-DF2": {"apart": {"CH3C(C)CH3*": "C to 3 Ni; C to 1 Ni", "CH3C(C)CH2*": "C to 3 Ni; C to 1 Ni; C to 2 Ni", "H*": "H to 3 Ni"}, "along_the_path": {"before": {"eV_against_the_top_on_the_structures_mesh": -0.8, "parting_C3–H6_Å": 1.1, "bonded": "C to 3 Ni"}, "top": {"eV_against_the_top_on_the_structures_mesh": 0.0, "parting_C3–H6_Å": 1.54, "bonded": "C to 3 Ni; C to 1 Ni (×2); H to 1 Ni"}, "after": {"eV_against_the_top_on_the_structures_mesh": -0.46, "parting_C3–H6_Å": 2.44, "bonded": "C to 3 Ni; C to 1 Ni (×2); H to 3 Ni"}}, "at_the_top": {"bonds_to_the_slab_Å": {"C1–Ni(s)": [1.84, 1.85, 1.9], "C2–Ni(s)": [2.14], "C3–Ni(s)": [2.15], "H6–Ni(s)": [1.57]}, "own_bonds_Å": {"C1–C2": 1.41, "C2–C3": 1.49, "C2–C7": 1.51}, "bader_charge_e": -0.48, "bader_charges_e": {"C1": -0.45, "C2": -0.04, "C3": -0.13, "C7": 0.03}, "work_function_eV": {"clean": 5.33, "with_it": 4.5}, "d_band_centre_of_the_bonded_atoms_when_clean_eV": -1.46, "moment_of_the_cell_μB": {"clean": 41.45, "with_it": 39.61}, "largest_move_of_a_slab_atom_Å": 0.15, "wavenumbers_cm-1": "995i 110 119 195 207 261 308 350 412 510 534 590 661 843 944 986 1031 1077 1172 1328 1348 1381 1418 1429 1621 2917 2950 2975 3018 3020", "structure_Å": "C1 0.00 0.00 1.21; C2 -0.32 -1.06 2.08; C3 -1.75 -1.44 2.21; H4 -1.94 -2.19 2.99; H5 -2.46 -0.60 2.31; H6 -2.26 -2.53 1.25; C7 0.66 -1.63 3.07; H8 0.41 -1.28 4.09; H9 1.69 -1.33 2.84; H10 0.61 -2.73 3.08; Ni(s) 0.12 -1.49 0.03; Ni(s) -1.15 0.80 0.01; Ni(s) 1.32 0.73 0.15; Ni(s) -2.37 -1.42 0.15"}}, "run_times": ["a search for a fragment's poses with the learned potential PET-MAD (74 atoms): 332 s on 16 vCPUs (AMD EPYC).", "a search for a step's saddles with the learned potential PET-MAD (74 atoms): 589 s on 16 vCPUs (AMD EPYC).", "rev-vdW-DF2 search for a saddle and its ends in our DFT code, with the learned potential PET-MAD choosing the steps, 2 runs (74 atoms): 779 to 1,415 s each on 16 vCPUs (Intel Xeon).", "rev-vdW-DF2 relaxation of a slab in our DFT code (64 atoms): 78 s on 16 vCPUs (AMD EPYC).", "rev-vdW-DF2 single point on a slab in our DFT code, with a search for lower electronic states, 3 runs (64 to 74 atoms): 145 to 196 s each on 16 vCPUs (AMD EPYC, Intel Xeon).", "r²SCAN+rVV10 single point on a slab in our DFT code, with a search for lower electronic states, 2 runs (64 to 74 atoms): 550 to 914 s each on 16 vCPUs (Intel Xeon).", "optB88-vdW single point on a slab in our DFT code, with a search for lower electronic states, 2 runs (64 to 74 atoms): 158 to 223 s each on 16 vCPUs (AMD EPYC, Intel Xeon).", "RPBE single point on a slab in our DFT code, with a search for lower electronic states, 2 runs (64 to 74 atoms): 250 to 316 s each on 16 vCPUs (Intel Xeon).", "searches for saddles and their ends with a learned potential, and not DFT (74 atoms): 13 s on one shared H100.", "rev-vdW-DF2 force constants of an adsorbate by finite differences in our DFT code, 2 runs (74 atoms): 736 to 1,233 s each on 16 vCPUs (Intel Xeon)."]}